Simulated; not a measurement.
{"material": "amorphous SiO₂/largely crystalline HfO₂ with an oxide layer of 75% Al and 25% Hg", "family": "dipole layers between amorphous silica and largely crystalline hafnia", "design": {"dopant": "Al", "codopant": "Hg", "share": 25}, "added_cations_1e14_per_cm2": {"Al": 5.44, "Hg": 1.81}, "method": "Learned potentials made this structure. NEP89 quenched the two films, and PET-MAD relaxed them, and then, with every mass set to 25 u, melted the middle of the stack at 5000 K, held it at 3200 K for 4.5 ps, cooled it to 1400 K in 9 ps and then to 100 K, and relaxed it. r²SCAN at 500 eV (PAW, Γ point, dipole correction) then relaxed it for up to 12 steps, towards 0.12 eV/Å. Atoms tagged 0 stayed where the potentials put them, and those tagged 2 moved as one body. The undoped stacks' and crystalline oxides' values were calculated beforehand in the DFT code, with the same PAW files. A threshold shift is the vacuum step of a blank, which is the same stack with a layer of HfO₂, less this stack's.", "check_against_measurements": "This method missed its check: for six elements, differences between mean shifts were 0.32 V off, where 0.25 was allowed and predicting no change gives 0.44. That supports a large change's direction, and not its size. The other quantities are unchecked. Measured with Al alone, in other stacks: +40 mV for each 10¹⁴/cm² (Suarez-Segovia et al., IEEE Electron Device Letters), and +0.12 V for 0.56 nm of its oxide (Zheng et al., IEEE Transactions on Electron Devices, 2022). No measured shift was compared for Hg.", "limits": "There is no silicon channel, gate metal or fixed charge, and the layer was put at the interface by hand. The potentials have no explicit long-range electrostatics. PET-MAD's energies favour large dipoles more than r²SCAN's do, so it probably exaggerates differences between layers. The slab's free faces can set its gap. The melt's height is fixed by an assumed volume for each oxide, which the added thickness mostly repeats.", "note": "This is one small glass. Its step scatters from glass to glass by 0.6 to 1.2 V, depending on the layer, so only the mean of many is a prediction. A state's shares are as the DFT code divides it among the atoms, and another division would give other shares.", "zero_of_the_shifts": "The blank only adds HfO₂ to HfO₂, which should shift nothing, yet its vacuum step lies 0.26 ± 0.05 V from that of the stack with no layer, for an unknown cause. So the zero of these shifts is unsure by about that much, and those from the blank were mostly more negative than the measured ones.", "threshold_shift_of_all_cells_V": {"mean": -0.363, "standard_error": 0.088, "cells": 101, "mean_from_the_stack_with_no_layer": -0.082}, "r2SCAN": {"vacuum_step_hafnia_less_silica_eV": -0.243, "slab_gap_eV": 0.784, "highest_filled_state_shares": {"Si": 0.0, "O": 0.95, "Hf": 0.04, "Al": 0.0, "Hg": 0.0}, "lowest_empty_state_shares": {"Si": 0.02, "O": 0.43, "Hf": 0.01, "Al": 0.01, "Hg": 0.53}, "threshold_shift_V": -2.062, "largest_force_left_eV_per_angstrom": 1.865, "dopants": {"Al": {"effective_coordination_number": 3.91, "oxygen_bond_angstrom": 1.775, "share_of_its_oxygens_on_Si": 0.45, "share_of_its_oxygens_on_Hf": 0.55}, "Hg": {"effective_coordination_number": 2.71, "oxygen_bond_angstrom": 2.164, "share_of_its_oxygens_on_Si": 0.8, "share_of_its_oxygens_on_Hf": 0.2}}, "Si_O_Si_bridges": 40, "oxygens_on_one_Si": 16, "O_O_bonds": 0}, "structure_from_the_learned_potentials": {"cell_angstrom": [10.5, 10.5, 29.0], "elements": "Si O Si Si Si O O Si O O Si O O O O O Si O Si O O O O Si O Si Si O O O O Si O O O Si Si Si O O O Si Si Si Si O Si O O O O O O Si O O Si O O O O O O O O O Si O O Si O O Hf Hf O O O O Hf O Hf O O O O O O O Hf O O O O Hf Hf O O O Hf Hf O O Hf Hf O O O Hf O O O O O O O Hf Hf O Hf O O O O O O O O Hf O Hf O Hf Hf O O Hf O Hf O Hf O Hf Hf O O O O Al O Hg Al O O Hg Al O O O O O Al Al Al", "tags": "0001010000011000011101010110001101000011101101101010110000110100111010112122212111221112112122221221222122112211222122111122111212112112212211111111111111111111111", "positions_angstrom": [[4.517, 4.554, 6.401], [3.075, 4.313, 7.094], [4.161, 9.939, 6.418], [7.122, 9.852, 14.877], [8.043, 7.101, 6.483], [3.763, 0.69, 10.546], [4.951, 3.144, 5.744], [3.866, 0.668, 8.899], [1.1, 3.578, 8.761], [8.564, 9.489, 8.849], [5.426, 1.963, 6.761], [8.896, 0.498, 10.994], [0.954, 1.207, 11.046], [9.339, 2.092, 8.489], [1.422, 2.11, 6.653], [8.844, 5.83, 5.887], [1.598, 0.598, 7.234], [7.307, 8.884, 16.151], [2.395, 0.56, 11.561], [7.426, 8.622, 10.844], [9.036, 8.365, 6.545], [1.888, 3.474, 15.146], [6.899, 2.22, 7.327], [7.652, 5.816, 13.652], [2.257, 0.732, 8.712], [6.545, 7.301, 11.177], [8.756, 9.455, 10.467], [7.51, 6.721, 7.981], [4.508, 1.939, 8.115], [8.569, 0.456, 6.592], [1.15, 6.901, 12.158], [0.795, 8.475, 12.017], [5.689, 4.797, 7.508], [3.828, 5.013, 16.067], [2.621, 10.382, 6.198], [6.006, 6.187, 8.28], [9.541, 4.578, 6.602], [8.461, 1.982, 7.108], [5.224, 7.826, 11.927], [5.978, 6.347, 9.89], [10.087, 8.651, 10.942], [9.264, 9.726, 7.382], [2.253, 4.92, 15.749], [4.278, 9.172, 15.136], [1.624, 3.633, 7.208], [2.041, 9.441, 11.619], [9.949, 1.684, 11.399], [5.227, 0.574, 5.946], [7.421, 6.316, 12.102], [0.638, 4.596, 6.343], [9.684, 3.128, 15.238], [5.017, 7.252, 7.559], [0.289, 8.898, 13.513], [1.402, 5.57, 13.108], [9.304, 4.631, 8.236], [4.519, 5.859, 5.41], [5.155, 7.275, 5.932], [0.322, 10.137, 7.427], [8.266, 9.416, 13.853], [4.16, 1.963, 15.196], [6.736, 7.377, 5.549], [1.692, 6.033, 14.654], [4.384, 8.617, 5.511], [4.37, 9.854, 8.057], [0.162, 4.552, 13.061], [9.732, 3.164, 10.665], [9.557, 3.557, 13.684], [8.979, 3.137, 6.086], [2.721, 4.84, 12.503], [10.008, 3.449, 9.121], [2.674, 1.299, 12.941], [8.126, 4.258, 13.469], [3.72, 2.806, 22.07], [1.982, 6.5, 19.362], [8.964, 1.395, 21.585], [3.722, 1.433, 23.544], [1.973, 3.924, 21.768], [6.03, 5.922, 17.355], [0.222, 2.809, 22.066], [7.276, 2.521, 19.909], [5.613, 1.373, 19.439], [10.468, 8.97, 15.948], [5.469, 1.395, 21.584], [3.718, 6.693, 23.515], [4.106, 9.988, 16.526], [0.312, 5.304, 19.633], [8.955, 7.854, 18.086], [1.976, 9.18, 21.756], [5.504, 6.59, 19.315], [3.703, 5.302, 19.097], [7.221, 4.254, 23.589], [8.996, 5.004, 17.851], [3.717, 4.251, 23.59], [0.224, 8.063, 22.036], [5.469, 5.402, 23.154], [8.969, 3.921, 21.774], [9.581, 2.28, 17.69], [3.727, 9.49, 23.574], [8.974, 0.139, 23.162], [0.158, 9.099, 18.184], [5.469, 3.921, 21.778], [0.223, 4.254, 23.583], [7.224, 8.06, 22.04], [9.536, 1.311, 15.942], [0.22, 6.693, 23.508], [5.466, 6.648, 21.562], [5.409, 8.324, 18.253], [8.923, 6.388, 19.438], [5.478, 9.178, 21.759], [1.973, 6.653, 21.558], [1.93, 7.873, 17.911], [6.265, 5.802, 14.451], [7.218, 1.436, 23.546], [0.225, 9.491, 23.574], [0.223, 1.435, 23.535], [8.952, 1.218, 19.439], [3.725, 8.061, 22.038], [7.218, 6.694, 23.517], [5.786, 1.924, 16.234], [3.626, 7.745, 19.925], [4.493, 7.631, 15.475], [8.836, 6.684, 14.347], [8.965, 6.65, 21.559], [7.228, 9.49, 23.58], [7.116, 5.265, 19.44], [1.467, 5.202, 17.196], [3.799, 0.168, 19.507], [1.972, 5.402, 23.147], [0.27, 7.819, 19.894], [7.218, 2.807, 22.071], [0.178, 2.612, 19.937], [7.285, 9.171, 18.158], [8.97, 5.401, 23.149], [2.058, 2.829, 18.146], [7.228, 7.747, 19.913], [5.476, 0.139, 23.163], [1.977, 1.397, 21.583], [0.219, 3.911, 18.171], [8.973, 9.178, 21.757], [1.976, 0.139, 23.16], [7.325, 10.472, 19.769], [1.912, 1.24, 19.45], [3.522, 9.19, 18.194], [2.857, 9.337, 14.402], [9.046, 10.434, 17.702], [9.66, 2.087, 12.94], [4.998, 2.736, 17.969], [2.512, 1.933, 14.593], [7.549, 0.926, 15.314], [5.607, 2.901, 11.892], [7.251, 4.651, 17.686], [0.97, 0.883, 15.164], [5.572, 9.884, 14.388], [4.047, 6.289, 12.279], [1.238, 9.648, 14.862], [6.209, 0.529, 17.678], [3.713, 2.617, 20.045], [1.775, 10.405, 17.915], [7.0, 3.43, 16.498], [0.13, 0.048, 19.737], [3.612, 3.616, 18.556], [9.387, 8.295, 14.612], [5.194, 6.091, 15.788]]}, "structure_after_r2SCAN": {"cell_angstrom": [10.5, 10.5, 29.0], "elements": "Si O Si Si Si O O Si O O Si O O O O O Si O Si O O O O Si O Si Si O O O O Si O O O Si Si Si O O O Si Si Si Si O Si O O O O O O Si O O Si O O O O O O O O O Si O O Si O O Hf Hf O O O O Hf O Hf O O O O O O O Hf O O O O Hf Hf O O O Hf Hf O O Hf Hf O O O Hf O O O O O O O Hf Hf O Hf O O O O O O O O Hf O Hf O Hf Hf O O Hf O Hf O Hf O Hf Hf O O O O Al O Hg Al O O Hg Al O O O O O Al Al Al", "tags": "0001010000011000011101010110001101000011101101101010110000110100111010112122212111221112112122221221222122112211222122111122111212112112212211111111111111111111111", "positions_angstrom": [[4.517, 4.554, 6.401], [3.075, 4.313, 7.094], [4.161, 9.939, 6.418], [7.355, 9.607, 14.661], [8.043, 7.101, 6.483], [3.846, 0.64, 10.537], [4.951, 3.144, 5.744], [3.866, 0.668, 8.899], [1.1, 3.578, 8.761], [8.564, 9.489, 8.849], [5.426, 1.963, 6.761], [9.022, 0.373, 10.998], [1.064, 1.088, 10.984], [9.339, 2.092, 8.489], [1.422, 2.11, 6.653], [8.844, 5.83, 5.887], [1.598, 0.598, 7.234], [7.598, 8.598, 15.891], [2.476, 0.408, 11.47], [7.552, 8.539, 10.855], [9.036, 8.365, 6.545], [2.147, 3.26, 14.922], [6.899, 2.22, 7.327], [7.827, 5.562, 13.488], [2.257, 0.732, 8.712], [6.673, 7.23, 11.132], [8.868, 9.354, 10.42], [7.51, 6.721, 7.981], [4.508, 1.939, 8.115], [8.569, 0.456, 6.592], [1.358, 6.707, 11.96], [0.922, 8.294, 11.854], [5.689, 4.797, 7.508], [4.041, 4.861, 15.636], [2.621, 10.382, 6.198], [6.006, 6.187, 8.28], [9.541, 4.578, 6.602], [8.461, 1.982, 7.108], [5.402, 7.831, 11.95], [5.99, 6.332, 9.905], [10.201, 8.494, 10.816], [9.264, 9.726, 7.382], [2.431, 4.736, 15.573], [4.507, 9.005, 14.964], [1.624, 3.633, 7.208], [2.162, 9.281, 11.484], [10.071, 1.573, 11.332], [5.227, 0.574, 5.946], [7.526, 6.174, 12.0], [0.638, 4.596, 6.343], [9.928, 2.97, 15.167], [5.017, 7.252, 7.559], [0.457, 8.629, 13.379], [1.561, 5.425, 12.971], [9.304, 4.631, 8.236], [4.519, 5.859, 5.41], [5.155, 7.275, 5.932], [0.322, 10.137, 7.427], [8.477, 9.169, 13.618], [4.412, 1.821, 14.867], [6.736, 7.377, 5.549], [1.835, 5.862, 14.51], [4.384, 8.617, 5.511], [4.37, 9.854, 8.057], [0.384, 4.357, 12.943], [9.804, 3.072, 10.677], [9.781, 3.367, 13.611], [8.979, 3.137, 6.086], [2.977, 4.731, 12.415], [10.008, 3.449, 9.121], [2.742, 1.106, 12.892], [8.337, 4.018, 13.24], [3.994, 2.488, 21.9], [2.244, 6.237, 19.241], [9.237, 1.077, 21.414], [3.996, 1.115, 23.374], [2.247, 3.606, 21.598], [6.266, 5.56, 17.158], [0.495, 2.491, 21.895], [7.534, 2.213, 19.663], [5.846, 1.069, 19.315], [10.682, 8.645, 15.782], [5.743, 1.077, 21.414], [3.992, 6.375, 23.345], [4.368, 9.902, 16.309], [0.592, 5.015, 19.462], [9.241, 7.58, 17.914], [2.249, 8.862, 21.586], [5.741, 6.301, 19.157], [3.948, 5.006, 18.895], [7.495, 3.936, 23.418], [9.224, 4.716, 17.72], [3.991, 3.933, 23.42], [0.498, 7.745, 21.866], [5.743, 5.084, 22.984], [9.243, 3.602, 21.603], [9.814, 2.028, 17.56], [4.0, 9.171, 23.404], [9.247, -0.179, 22.992], [0.442, 8.803, 18.022], [5.742, 3.603, 21.608], [0.497, 3.936, 23.413], [7.497, 7.742, 21.87], [9.681, 1.092, 15.86], [0.494, 6.375, 23.338], [5.74, 6.33, 21.392], [5.675, 8.007, 17.988], [9.205, 6.11, 19.285], [5.752, 8.86, 21.589], [2.247, 6.335, 21.388], [2.218, 7.6, 17.744], [6.395, 5.387, 14.243], [7.492, 1.117, 23.375], [0.499, 9.173, 23.404], [0.496, 1.116, 23.365], [9.23, 0.925, 19.295], [3.999, 7.743, 21.868], [7.492, 6.376, 23.346], [6.043, 1.57, 16.146], [3.915, 7.476, 19.716], [4.832, 7.477, 15.268], [8.969, 6.419, 14.238], [9.239, 6.332, 21.389], [7.501, 9.172, 23.409], [7.322, 4.954, 19.309], [1.704, 4.928, 17.004], [4.08, -0.143, 19.328], [2.246, 5.084, 22.977], [0.535, 7.516, 19.701], [7.492, 2.489, 21.901], [0.451, 2.302, 19.748], [7.568, 8.854, 17.983], [9.244, 5.083, 22.979], [2.311, 2.555, 17.97], [7.48, 7.438, 19.688], [5.75, -0.179, 22.993], [2.25, 1.079, 21.412], [0.464, 3.644, 18.029], [9.247, 8.86, 21.587], [2.25, -0.179, 22.99], [7.597, 10.14, 19.593], [2.162, 0.94, 19.289], [3.807, 8.914, 18.032], [3.042, 9.111, 14.287], [9.292, 10.173, 17.48], [9.904, 1.891, 12.917], [5.171, 2.418, 17.747], [2.579, 1.63, 14.525], [7.768, 0.66, 15.137], [4.572, 3.583, 13.457], [7.494, 4.312, 17.602], [1.134, 0.599, 15.115], [5.796, 9.717, 14.204], [4.224, 6.289, 12.142], [1.404, 9.362, 14.725], [6.486, 0.216, 17.527], [3.989, 2.292, 19.865], [2.07, 10.129, 17.73], [7.302, 3.017, 16.425], [0.399, -0.265, 19.534], [3.844, 3.312, 18.446], [9.511, 8.042, 14.514], [5.454, 5.913, 15.637]]}, "run_times": ["melt and quench of 2 cells with the learned potential PET-MAD, 64 runs (163 atoms): 2,232 to 5,127 s each on 4 vCPUs (AMD EPYC, Intel Xeon).", "r²SCAN relaxation, 123 runs (163 atoms): 96 to 1,731 s each on 16 vCPUs (AMD EPYC, Intel Xeon).", "HSE06 single point, 3 runs (163 atoms): 412 to 767 s each on 16 vCPUs (AMD EPYC, Intel Xeon)."]}